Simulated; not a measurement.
{"formula": "TaNb14Au", "space_group": "P4/mmm", "property": "Bader charges", "method": {"name": "r²SCAN, with Bader's analysis of the density", "program": "our DFT code", "known_error": "In our tests on over 100 crystals, our DFT code's and VASP's mean charges of an element differed by 0.01 e in the median, and by about 0.3 e at most, in perchlorates, where our DFT code's match a calculation with all the electrons."}, "notes": ["Sites are numbered by element in the order of the structure's list, and are given only where an element's atoms differ by 0.05 e or more.", "A Bader charge is not an oxidation state: in a salt it's usually smaller, and in an alloy it also counts how the atoms share the space.", "Our own script averages the atoms' charges, and gives any maximum of the density on a bond between two like atoms of a non-metal or metalloid to those atoms.", "Electrons between the atoms, as in an electride, count as an atom's unless the density has a maximum there.", "The values leave out spin–orbit coupling."], "structure": {"cell": {"a": 6.594, "c": 6.59}, "sites": [["Ta", "1a", 0, 0, 0], ["Nb", "1b", 0, 0, 0.5], ["Nb", "1d", 0.5, 0.5, 0.5], ["Nb", "2e", 0, 0.5, 0.5], ["Nb", "2f", 0, 0.5, 0], ["Nb", "8r", 0.2473, 0.2473, 0.2533], ["Au", "1c", 0.5, 0.5, 0]], "relaxed_in": "r²SCAN", "starting_structure": "a calculated one from the Alexandria database"}, "values": {"mean_charges_e": {"Ta": -0.14, "Nb": 0.13, "Au": -1.64}, "charges_of_unlike_sites_e": {"Nb1": -0.04, "Nb2": 0.05, "Nb3": 0.06, "Nb4": 0.11, "Nb5": 0.18}, "mean_basin_volumes_Å3": {"Ta": 18.8, "Nb": 17.4, "Au": 23.3}}, "ground_state": {"method": "r²SCAN", "program": "our DFT code", "energy_above_hull_meV_per_atom": 0, "magnetic_order": "none"}, "run_times": {"this_property": ["Our DFT code, r²SCAN single point with Bader charges (16 atoms, 686 k-points): 28 s on 16 vCPUs (AMD EPYC)."]}}